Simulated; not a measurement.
{"formula": "Bi2FeF8", "space_group": "C2/m", "property": "orbital make-up of the electronic states", "method": {"name": "r²SCAN+U+rVV10 (U = 2.5 eV on Fe), with Löwdin's projections of the states", "program": "our DFT code", "known_error": "In our tests on eleven compounds of Cr to Ni, VASP's U, which acts on other orbitals than our DFT code's, gave the d states 1 to 9 points more of the valence edge, in one made the lowest empty state another band's, and moved the d states' centre up by up to 0.4 eV and the anion's p down by up to 0.6 in the five where those were compared, while another choice of orbitals often changes a share by 10 to 60% of itself."}, "notes": ["Our DFT code projects the states on free atoms' orbitals, made orthogonal by Löwdin's method, and our own script averages over energy, so counts and shares are approximate.", "A shell's centre is the mean energy of the middle 80% of its filled states, over all its element's atoms, and its marks are the means around their 10% and 90% points. Its count includes its share of the bonds, so a formally empty shell has one too.", "What a shell has below the lowest energy that is counted, as in the 2s bands of N, O and F, is left out, so its count can be short.", "Energies are from the valence-band top, and states are counted down to −12 eV, or −17 for Bi 6s. A shell may have gaps between its marks, so its centre is a mean and needn't be a level. Weight in a distant band can pull a mark far out, and the centre too.", "The U lowers the filled states of the shell that it acts on and raises the empty ones, so these figures depend on its size.", "The shares of the highest filled and the lowest empty state are means over any states that are degenerate with them. Those within 0.3 eV can differ, since a flatter band nearby can outweigh that state.", "The rest of the states lies in shells that aren't named, such as most elements' outer s, or in no orbital, as between the atoms. Most metals' empty p shells aren't projected on, so their neighbours' counts and shares take in part of that weight.", "These states are calculated without spin–orbit coupling, which would split Bi 6p.", "The remaining notes are on the crystal's structure and ground state.", "In our tests on five chlorides and bromides, the gap in r²SCAN with a U was up to 1.5 eV too narrow. We have tested no fluoride, whose gap may be several eV too narrow.", "With spin–orbit coupling a gap in r²SCAN+U+rVV10 is usually too narrow, so it needn't be nearer the real one than the gap without.", "r²SCAN+U+rVV10 can choose the wrong magnetic order, or give one to a crystal that really has none."], "caution": "The crystal's structure or ground state is in some doubt; see the notes after the results.", "structure": {"cell": {"a": 13.512, "b": 3.991, "c": 5.222, "beta": 111.87}, "sites": [["Bi", "4i", 0.3396, 0, 0.3418], ["Fe", "2a", 0, 0, 0], ["F", "4i", 0.0932, 0, 0.4172], ["F", "4i", 0.1501, 0, 0.947], ["F", "4i", 0.2883, 0, 0.7027], ["F", "4i", 0.4911, 0, 0.2335]], "relaxed_in": "r²SCAN+U+rVV10 (U = 2.5 eV on Fe)", "starting_structure": "a calculated one from the Alexandria database"}, "values": {"filled_shells": {"Bi 6s": {"electrons_per_atom": 1.9, "centre_eV": -9.12, "lower_mark_eV": -11.1, "upper_mark_eV": -2.6}, "Bi 6p": {"electrons_per_atom": 1.0, "centre_eV": -6.01, "lower_mark_eV": -6.9, "upper_mark_eV": -4.2}, "Fe 3d": {"electrons_per_atom": 6.1, "centre_eV": -3.25, "lower_mark_eV": -6.2, "upper_mark_eV": -0.3}, "F 2p": {"electrons_per_atom": 5.6, "centre_eV": -4.65, "lower_mark_eV": -6.6, "upper_mark_eV": -3.0}}, "shares_within_0.3_eV_of_the_valence_band_top_percent": {"Fe 3d": 94, "F 2p": 4, "Bi 6p": 1}, "shares_within_0.3_eV_of_the_conduction_band_bottom_percent": {"Bi 6p": 69, "F 2p": 10, "Fe 3d": 3, "Bi 6s": 2, "the rest": 16}, "shares_of_the_highest_filled_state_percent": {"Fe 3d": 92, "F 2p": 6, "Bi 6s": 1, "Bi 6p": 1}, "shares_of_the_lowest_empty_state_percent": {"Bi 6p": 70, "F 2p": 8, "Fe 3d": 3, "Bi 6s": 3, "the rest": 17}}, "ground_state": {"method": "r²SCAN+U+rVV10", "program": "our DFT code", "energy_above_hull_meV_per_atom": 50, "magnetic_order": "antiferromagnetic"}, "notes_on_the_results": {"notes": ["The remaining notes are on the crystal's structure and ground state.", "The crystal's relaxation moved far from the starting structure.", "The crystal's strongest bonds, judged by their lengths, formed layers before its relaxation, and now form a three-dimensional network.", "Another structure of this formula, one built by analogy with a form of FeSb₂F₈, in space group C2/m too but with its atoms arranged differently, lies 12 meV per atom below the crystal.", "Against the structure on which the magnetic orders were first compared, the lowest one's relaxation strains the crystal by up to 2.6% and shifts atoms by up to 0.08 Å.", "The electrons with a U may settle in several states, and this is the lowest that a search found in this cell."]}, "run_times": {"this_property": ["Our DFT code, r²SCAN+U+rVV10 single point with density of states (22 atoms, 80 k-points, 810-point k-mesh for the density of states, spin-polarised): 77 s on 16 vCPUs (AMD EPYC)."]}}